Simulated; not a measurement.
{"step": "CH3C* → CH3* + C*", "face": "RuAl(100)", "about": "Part of a network of reactions for the thermal atomic layer deposition of RuAl on itself. The slab was cut from the crystal at rev-vdW-DF2's lattice (a = 2.993 Å), and is 8.8 Å thick, with its lowest 57% of atoms held and Al outermost. In rev-vdW-DF2 it had the lowest surface energy of 8 endings of 5 low-index faces that aren't polar, each in its smallest cell, at chemical potentials midway between those of the film's equilibria with its two neighbouring solids. In rev-vdW-DF2's tests of this slab with Cl, CO and an adatom, a finer k-mesh than the energies' moved an energy of adsorption by up to 0.02 eV (0.9%), a wider cell (where the site was the same) by 0.02 eV (0.9%), and more held layers by 0.02 eV (1.2%), where the percentages are of those energies' mean size.", "method": "Plane-wave PAW DFT in our DFT code. rev-vdW-DF2 made the structures and vibrations, from starts that learned potentials proposed, and r²SCAN+rVV10, optB88-vdW and RPBE are single points on those structures. optB88-vdW is close kin to rev-vdW-DF2, so their agreement shows little, and RPBE has no dispersion, so it binds large fragments too weakly. A star marks what is adsorbed. Each fragment is alone in its cell on a clean face, where a film that grows is crowded and rough. Energies are electronic, with no zero-point energy unless they say so. The slab is Al48Ru36, with its lowest 48 atoms held, in a cell of 1.07 nm² by 25 Å, with a dipole correction. Its k-mesh is 2×2 shifted for structures and 3×3 for energies, which are extrapolated from a Gaussian smearing of 0.2 eV. Each energy had a search for lower electronic states. rev-vdW-DF2's also tested for a magnet, and the other methods have spin only where it found one. Wavenumbers are with the slab held still, so by the reduced mass the stretch of a bond to one of its atoms is too low, by up to about half where that atom is much the lighter. Reactants and products are each at their lowest found, and apart, from runs that aren't among those timed here. Atoms count as bonded within 1.22 times the sum of their covalent radii plus 0.1 Å, and hollows of different stacking aren't told apart.", "search": "The learned potential PET-MAD began 18 scans and 40 guesses with the bonds half made, and refined the lowest, which it also tried at 24 other places. Another learned potential climbed from 32 copies of the lowest tops. DFT tried 3 of the lowest paths, and a lower one may exist. Moves between sites and conformers are taken to be faster than the step. One calculator jumped between all these structures, which is the likely cause of any warning on its trajectory's energy.", "known_errors": ["Against 15 barriers of small molecules on Ru, Rh, Ir and NiAl, derived from measurements (three are those of functionals that match molecular beams, one of them RPBE), the mean absolute error was 0.41 eV (46% of the mean size) in rev-vdW-DF2, 0.50 (55%) in r²SCAN+rVV10, 0.35 (39%) in optB88-vdW and 0.16 (18%) in RPBE. On average rev-vdW-DF2 put the 7 from the gas 0.56 eV (77%) too low, the 5 splittings on the surface 0.29 eV (31%) too low and the 3 recombinations 0.28 eV (22%) too high. In rev-vdW-DF2, 29 differences between them of over 0.2 eV (0.87 on average) were 58% off, and 86% had the right sign. So rev-vdW-DF2 missed our pass mark (0.2 eV and 25%, with differences under 50% off and 85% right in sign). RPBE met it. Trends between faces are barely tested. No measured case had a halogen, a precursor or a large ligand, or was on Mo or a silicide.", "A random 162 steps were searched again on PET-MAD alone, about three times as hard and from another seed. In rev-vdW-DF2 its top was over 0.1 eV lower (about 14% of a typical barrier) in 24, and that much higher in 11. Only 10 of the lower ones were converged saddles that lead to the products, and those were at most 0.5 eV lower.", "As a test of the program alone, VASP made r²SCAN+rVV10 single points on the same structures for 1099 steps of smaller fragments without spin. Its barriers differed from our DFT code's by a mean 0.004 eV (0.6% of their mean size), and by at most 0.03."], "outcome": "The top is a saddle that was converged on DFT's forces, with a negative curvature along its mode. DFT relaxations from its two sides gave the structures before and after it. Those could stop at 0.05 eV/Å, so either may be a shelf and no true minimum.", "top_above_the_reactants_eV": {"rev-vdW-DF2": 1.25, "r²SCAN+rVV10": 1.3, "optB88-vdW": 1.25, "RPBE": 1.18, "range": "0.12 eV, 10% of their mean size (0.05 eV without RPBE)"}, "reaction_energy_eV": {"rev-vdW-DF2": -0.09, "r²SCAN+rVV10": 0.0, "optB88-vdW": -0.18, "RPBE": -0.3, "range": "0.30 eV, 211% of their mean size (0.18 eV without RPBE)", "signs": "too near zero to tell"}, "rates": {"about": "By transition-state theory, at kT/h over the highest in free energy of the top and the two sides, with no tunnelling, diffusion or count of equivalent paths. Where two fragments meet, a constant is per site, and is to be multiplied by both coverages. The adsorbate's atoms vibrate harmonically on a rigid slab, with imaginary modes and those under 50 cm⁻¹ raised to that, which understates the entropy of what is loosely bound.", "°C": [200, 300, 400], "forward": {"rev-vdW-DF2_zero_point_change_to_the_top_eV": -0.09, "rev-vdW-DF2_prefactor_over_the_top_at_300_°C_per_s": "2.0e+13", "log10_rate_constant_per_s": {"rev-vdW-DF2": [0.8, 3.1, 4.7], "r²SCAN+rVV10": [0.2, 2.6, 4.3], "optB88-vdW": [0.8, 3.1, 4.7], "RPBE": [1.5, 3.6, 5.2], "range": [1.3, 1.0, 0.9], "range_without_RPBE": [0.6, 0.5, 0.4]}}, "backward": {"rev-vdW-DF2_zero_point_change_to_the_top_eV": -0.03, "rev-vdW-DF2_prefactor_over_the_top_at_300_°C_per_s": "3.4e+12", "log10_rate_constant_per_s": {"rev-vdW-DF2": [-1.5, 1.0, 2.8], "r²SCAN+rVV10": [-1.1, 1.3, 3.0], "optB88-vdW": [-2.4, 0.2, 2.1], "RPBE": [-3.0, -0.3, 1.7], "range": [1.9, 1.6, 1.3], "range_without_RPBE": [1.3, 1.1, 0.9]}}}, "in_rev-vdW-DF2": {"apart": {"CH3C*": "C to 2 Al and 1 Ru", "CH3*": "C to 1 Al", "C*": "C to 4 Al and 1 Ru"}, "along_the_path": {"before": {"eV_against_the_top_on_the_structures_mesh": -1.25, "parting_C1–C2_Å": 1.51, "bonded": "C to 2 Al and 1 Ru"}, "top": {"eV_against_the_top_on_the_structures_mesh": 0.0, "parting_C1–C2_Å": 2.23, "bonded": "C to 4 Al and 1 Ru; C to 1 Al"}, "after": {"eV_against_the_top_on_the_structures_mesh": -0.75, "parting_C1–C2_Å": 3.26, "bonded": "C to 4 Al and 1 Ru; C to 1 Al"}}, "at_the_top": {"bonds_to_the_slab_Å": {"C1–Al(s)": [2.09, 2.11, 2.11, 2.19], "C1–Ru(s)": [2.24], "C2–Al(s)": [2.16]}, "own_bonds_Å": {"C2–H3": 1.1, "C2–H4": 1.09, "C2–H5": 1.1}, "bader_charge_e": -2.37, "bader_charges_e": {"C1": -1.95, "C2": -0.47, "H3": -0.0, "H4": 0.05, "H5": -0.0}, "work_function_eV": {"clean": 3.36, "with_it": 3.62}, "d_band_centre_of_the_bonded_atoms_when_clean_eV": -1.24, "largest_move_of_a_slab_atom_Å": 0.19, "wavenumbers_cm-1": "359i 75 140 261 335 345 467 601 661 1085 1350 1403 2899 3000 3074", "structure_Å": "C1 0.00 0.00 0.80; C2 0.31 -1.63 2.29; H3 1.31 -2.03 2.51; H4 0.14 -0.74 2.91; H5 -0.48 -2.37 2.52; Ru(s) 0.01 -0.10 -1.44; Al(s) -0.40 1.95 0.09; Al(s) 1.94 0.36 0.10; Al(s) -1.94 -0.41 0.10; Al(s) 0.41 -2.07 0.17"}}, "run_times": ["a search for a fragment's poses with the learned potential PET-MAD (89 atoms): 115 s on 16 vCPUs (AMD EPYC).", "a search for a step's saddles with the learned potential PET-MAD (89 atoms): 634 s on 16 vCPUs (AMD EPYC).", "rev-vdW-DF2 search for a saddle and its ends in our DFT code, with the learned potential PET-MAD choosing the steps, 2 runs (89 atoms): 331 to 505 s each on 16 vCPUs (AMD EPYC).", "rev-vdW-DF2 relaxation of a slab in our DFT code (84 atoms): 28 s on 16 vCPUs (AMD EPYC).", "rev-vdW-DF2 single point on a slab in our DFT code, with a search for lower electronic states, 3 runs (84 to 89 atoms): 19 to 240 s each on 16 vCPUs (AMD EPYC).", "r²SCAN+rVV10 single point on a slab in our DFT code, with a search for lower electronic states, 2 runs (84 to 89 atoms): 89 to 138 s each on 16 vCPUs (AMD EPYC).", "optB88-vdW single point on a slab in our DFT code, with a search for lower electronic states, 2 runs (84 to 89 atoms): 38 to 42 s each on 16 vCPUs (AMD EPYC).", "RPBE single point on a slab in our DFT code, with a search for lower electronic states, 2 runs (84 to 89 atoms): 21 to 32 s each on 16 vCPUs (AMD EPYC).", "searches for saddles and their ends with a learned potential, and not DFT (89 atoms): 53 s on one shared H100.", "rev-vdW-DF2 force constants of an adsorbate by finite differences in our DFT code (89 atoms): 322 s on 16 vCPUs (AMD EPYC)."]}